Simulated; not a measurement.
{"formula": "LaIn6Sn", "space_group": "Cmmm", "property": "relaxed structure and formation energy", "method": {"name": "r²SCAN", "program": "dft", "known_error": "On alloys and other crystals with few anions or none in our tests, it missed measured formation enthalpies by 0.05 eV per atom and volumes by 1.5% on average. Its competing phases and elements may have used any of our builds. Put on one zero, their energies agreed within 0.13 meV per atom in nine of ten, but about one magnetic run in fifty ended in another state."}, "notes": ["A learned potential took the relaxation's first steps, and DFT finished it. No distortion of lower symmetry was looked for, except any that an order of spins or orbitals brings, so the crystal may be unstable against one.", "The values with spin–orbit coupling rest on a further run, with no atom moved. All the others leave it out.", "The hull is built from a list of measured and predicted phases of these elements, in the same method. Most of those were relaxed by a learned potential and then loosely by DFT, which in a few left the potential's cell as it was.", "The states at the Fermi level are averaged over about 0.1 eV.", "A label such as In1 counts that element's sites, in the structure's order.", "The formation energy is relative to double hcp La, tetragonal In and grey Sn.", "Our list of phases has no other structure of this formula, so none was compared.", "r²SCAN puts grey tin, the reference for Sn, about 0.1 eV per atom too far below white tin, the metal (against the real difference in Mehl et al., arXiv:2010.07168). So a metal's formation energy can be about 0.1 eV too high for each Sn atom, as our fit to measured intermetallics also finds, with a wide scatter. That changes its energy above the hull only where elemental Sn is a competing phase."], "values": {"formation_energy_eV_per_atom": -0.233, "energy_above_hull_meV_per_atom": 76, "cohesive_energy_eV_per_atom": 2.93, "band_gap_eV": 0.0, "states_at_fermi_level_per_eV_per_atom": 0.51, "unenhanced_sommerfeld_coefficient_mJ_per_K2_per_mol_of_atoms": 1.21, "density_g_per_cm3": 7.27, "volume_Å3_per_atom": 27.04, "magnetic_order": "none", "formation_energy_with_spin_orbit_eV_per_atom": -0.234, "band_gap_with_spin_orbit_eV": 0.0, "states_at_fermi_level_with_spin_orbit_per_eV_per_atom": 0.52, "dimensions_of_bonding": 3, "is_polar": false, "nearest_neighbours_Å": {"In–In": 2.92, "In–Sn": 3.11, "La–In": 3.32}, "neighbours": {"La": "12 In (4 at 3.32, 4 at 3.41 and 4 at 3.68 Å) and 2 Sn at 3.49 Å", "In1": "6 In (4 at 3.27 and 2 at 3.49 Å), 2 La at 3.32 Å and 2 Sn at 3.32 Å", "In2": "5 In (1 at 2.92, 2 at 3.19 and 2 at 3.51 Å), 2 Sn at 3.11 Å and 2 La at 3.41 Å", "In3": "10 In at 3.19 to 3.56 Å and 2 La at 3.68 Å", "Sn": "8 In (4 at 3.11 and 4 at 3.32 Å) and 2 La at 3.49 Å"}, "lowest_mixture_of_other_formulas": [{"formula": "LaIn6", "space_group": "P4/nbm", "share_of_atoms": 0.875, "formation_energy_eV_per_atom": -0.353, "structure_is_by_analogy": true}, {"formula": "Sn", "share_of_atoms": 0.125}], "energy_above_that_mixture_meV_per_atom": 76}, "structure": {"cell": {"a": 6.974, "b": 11.303, "c": 5.489}, "sites": [["La", "2a", 0, 0, 0], ["In", "4e", 0.25, 0.25, 0], ["In", "4h", 0.2909, 0, 0.5], ["In", "4j", 0, 0.2173, 0.5], ["Sn", "2b", 0.5, 0, 0]], "relaxed_in": "r²SCAN", "before_relaxation": {"source": "a calculated one from the Alexandria database", "space_group": "Cmmm", "cell": {"a": 7.021, "b": 11.356, "c": 5.51}, "sites": [["La", "2a", 0, 0, 0], ["In", "4e", 0.25, 0.25, 0], ["In", "4h", 0.287, 0, 0.5], ["In", "4j", 0, 0.2229, 0.5], ["Sn", "2b", 0.5, 0, 0]]}}, "notes_on_the_results": {"notes": ["No moments survive from a start with parallel spins."]}, "run_times": {"relaxation_and_ground_state": ["The learned potential PET-MAD, first guess at the structure, which DFT may not use (8 atoms): 11 s on 4 vCPUs (AMD EPYC).", "r²SCAN single point, 4 runs (8 atoms): from 6 s (48 k-points, spin-polarised) to 17 s (160 k-points, spin-polarised, light settings) on 4 vCPUs, summing to 43 s.", "r²SCAN relaxation, 2 runs (8 atoms): 9 s (192 k-points, 5 steps) and 16 s (420 k-points, 4 steps) on 16 vCPUs (Intel Xeon).", "r²SCAN single point with band energies (8 atoms, 216 k-points, bands at 185 k-points): 10 s on 16 vCPUs (Intel Xeon).", "r²SCAN single point with density of states (8 atoms, 90 k-points, 720-point k-mesh for the density of states): 14 s on 4 vCPUs (AMD EPYC).", "r²SCAN+SOC single point with density of states (8 atoms, 90 k-points, 720-point k-mesh for the density of states): 31 s on 16 vCPUs (Intel Xeon).", "Together these used 22 vCPU-minutes."]}}